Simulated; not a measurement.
{"formula": "Ba4GaTaO8", "space_group": "Cmmm", "property": "phonon spectrum", "method": {"name": "harmonic phonons by finite displacements in r²SCAN", "program": "The DFT code for the forces and phonopy 4.13 for the interpolation, with our own scripts for the force constants and sums", "known_error": "In our tests of r²SCAN on insulators without moments, the highest optical frequency at Γ, without any longitudinal shift, was typically 1.3% from the measured one (91 crystals) and the entropy at 298 K 1.2% (62), with nine in ten within about 6 and 4%, but one soft polar mode was 30% too low."}, "notes": ["The force constants are from frozen waves at 6 distinct wavevectors, on a superlattice that is at least 11 Å across.", "The LO–TO splitting is from Born charges and ε∞ found by perturbation theory with r²SCAN.", "The sums over the modes are given whether or not the crystal survives to each temperature, and leave out anharmonicity and thermal expansion.", "An instability between the calculated wavevectors could be missed, as could a weak one to a uniform strain.", "The Debye temperature is that of a Debye spectrum with the same mean frequency, and can lie far from the usual one, which rests on the sound waves.", "The dispersion's lines are in the reciprocal axes of the conventional cell, and run from Γ up to the wave that doubles the primitive cell. A point with * is interpolated, which is least sure for the lowest branches, and can make a real mode imaginary. At ζ = 0 the longitudinal modes have their shift for that direction.", "Wavevectors q are in the reciprocal axes of the conventional cell. After ≡ comes the shortest equivalent one.", "The values leave out spin–orbit coupling.", "The remaining notes are on the crystal's structure and ground state.", "In a wide-gap oxide of Ti, V, Nb, Ta, Mo or W, the gap in r²SCAN is typically 0 to 15% below the measured edge of absorption, by our tests."], "values": {"has_imaginary_modes": false, "highest_frequency_cm-1": 762, "optical_frequencies_at_gamma_cm-1": [84, 89, 93, 104, 107, 111, 118, 127, 136, 138, 153, 155, 156, 172, 176, 184, 186, 205, 211, 215, 259, 262, 263, 264, 314, 316, 322, 359, 393, 399, 399, 445, 450, 481, 529, 541, 542, 558, 761], "frequencies_at_zone_boundary_cm-1": {"q = (1, 0, 0) ≡ (0, 1, 0)": [46, 46, 77, 79, 85, 98, 104, 109, 109, 118, 125, 135, 138, 140, 151, 156, 174, 175, 184, 187, 211, 214, 219, 257, 258, 264, 270, 314, 316, 319, 398, 399, 401, 442, 449, 454, 529, 541, 543, 553, 598, 762], "q = (0, 0, 1/2)": [61, 63, 67, 81, 85, 88, 98, 101, 111, 113, 119, 138, 153, 161, 166, 166, 182, 195, 205, 205, 233, 240, 243, 257, 263, 282, 291, 332, 356, 368, 371, 386, 388, 445, 453, 465, 470, 473, 533, 582, 666, 748], "q = (1/2, 1/2, 0)": [67, 69, 72, 79, 90, 96, 97, 101, 114, 114, 120, 136, 150, 156, 164, 171, 179, 190, 196, 198, 239, 242, 247, 256, 264, 285, 288, 318, 335, 355, 387, 398, 399, 431, 445, 465, 479, 491, 532, 582, 666, 749], "q = (1/2, 1/2, 1/2)": [73, 73, 81, 87, 95, 97, 99, 103, 107, 108, 129, 132, 142, 155, 174, 182, 183, 185, 189, 192, 238, 239, 285, 286, 286, 288, 294, 330, 337, 365, 374, 404, 404, 435, 448, 467, 481, 518, 542, 545, 670, 740], "q = (1, 0, 1/2) ≡ (0, 1, 1/2)": [75, 77, 81, 83, 84, 88, 106, 107, 109, 124, 126, 128, 153, 155, 163, 166, 166, 188, 189, 193, 240, 243, 254, 257, 267, 281, 282, 310, 323, 355, 385, 411, 423, 426, 440, 466, 467, 496, 539, 582, 661, 750]}, "dispersion_cm-1": {"(ζ, 0, 0)": {"ζ = 0": [0, 0, 0, 86, 89, 93, 104, 107, 111, 118, 127, 138, 140, 153, 155, 155, 176, 184, 186, 194, 205, 215, 251, 262, 263, 264, 306, 316, 322, 359, 393, 399, 399, 443, 445, 450, 481, 529, 541, 558, 621, 761], "ζ = 1/2*": [63, 68, 80, 84, 89, 91, 93, 102, 115, 117, 126, 127, 150, 158, 166, 171, 178, 189, 191, 206, 235, 240, 248, 257, 265, 285, 288, 313, 355, 356, 379, 387, 405, 433, 456, 464, 468, 485, 535, 582, 666, 749], "ζ = 1": [46, 46, 77, 79, 85, 98, 104, 109, 109, 118, 125, 135, 138, 140, 151, 156, 174, 175, 184, 187, 211, 214, 219, 257, 258, 264, 270, 314, 316, 319, 398, 399, 401, 442, 449, 454, 529, 541, 543, 553, 598, 762]}, "(0, ζ, 0)": {"ζ = 0": [0, 0, 0, 84, 89, 93, 104, 107, 111, 118, 127, 136, 138, 153, 155, 172, 176, 176, 184, 186, 211, 215, 216, 259, 262, 263, 264, 314, 316, 322, 393, 399, 399, 442, 450, 460, 529, 541, 542, 558, 603, 761], "ζ = 1/2*": [29, 30, 62, 83, 86, 92, 95, 110, 115, 116, 123, 136, 137, 148, 167, 168, 169, 174, 177, 184, 214, 216, 216, 258, 258, 266, 267, 315, 316, 319, 398, 399, 407, 421, 454, 464, 529, 541, 542, 555, 601, 762], "ζ = 1": [46, 46, 77, 79, 85, 98, 104, 109, 109, 118, 125, 135, 138, 140, 151, 156, 174, 175, 184, 187, 211, 214, 219, 257, 258, 264, 270, 314, 316, 319, 398, 399, 401, 442, 449, 454, 529, 541, 543, 553, 598, 762]}, "(0, 0, ζ)": {"ζ = 0": [0, 0, 0, 84, 89, 93, 107, 107, 111, 118, 127, 136, 142, 153, 155, 155, 172, 184, 186, 201, 205, 211, 252, 259, 262, 263, 314, 316, 316, 359, 393, 399, 399, 444, 445, 450, 481, 529, 542, 558, 619, 761], "ζ = 1/4*": [35, 38, 72, 78, 86, 96, 97, 100, 104, 119, 124, 136, 143, 157, 165, 171, 172, 189, 200, 209, 217, 221, 237, 259, 268, 272, 303, 324, 338, 361, 382, 393, 394, 446, 451, 456, 479, 489, 542, 570, 645, 756], "ζ = 1/2": [61, 63, 67, 81, 85, 88, 98, 101, 111, 113, 119, 138, 153, 161, 166, 166, 182, 195, 205, 205, 233, 240, 243, 257, 263, 282, 291, 332, 356, 368, 371, 386, 388, 445, 453, 465, 470, 473, 533, 582, 666, 748]}}, "density_of_states": {"bin_width_cm-1": 40, "percent_of_modes": [0, 6, 17, 10, 12, 6, 9, 4, 6, 5, 5, 6, 4, 4, 1, 0, 2, 0, 2, 0]}, "mean_frequency_cm-1": 271, "mean_frequency_by_element_cm-1": {"Ba": 111, "Ga": 205, "Ta": 182, "O": 371}, "debye_temperature_of_the_mean_frequency_K": 520, "widest_gap_cm-1": 68, "branch_groups": [{"branches": 40, "range_cm-1": [0, 582], "kinetic_energy_percent": {"O": 55, "Ba": 30}}, {"branches": 1, "range_cm-1": [598, 672], "kinetic_energy_percent": {"O": 96}}, {"branches": 1, "range_cm-1": [740, 762], "kinetic_energy_percent": {"O": 100}}], "zero_point_energy_meV_per_atom": 50.4, "vibrational_free_energy_meV_per_atom": {"50 K": 50, "100 K": 47, "200 K": 34, "298 K": 11, "600 K": -96, "1000 K": -297}, "vibrational_entropy_J_per_K_mol_atoms": {"50 K": 2.3, "100 K": 7.8, "200 K": 18.0, "298 K": 25.8, "600 K": 41.7, "1000 K": 54.0}, "isochoric_heat_capacity_J_per_K_mol_atoms": {"50 K": 5.0, "100 K": 11.2, "200 K": 18.0, "298 K": 21.0, "600 K": 23.8, "1000 K": 24.5}, "isochoric_specific_heat_at_298_K_J_per_g_K": 0.317, "mean_on_site_force_constant_N_per_m": {"Ba": 115, "Ga": 210, "Ta": 487, "O": 152}, "rms_displacement_along_one_axis_at_298_K_Å": {"Ba": 0.08, "Ga": 0.072, "Ta": 0.06, "O": 0.088}, "rms_displacement_along_one_axis_at_0_K_Å": {"Ba": 0.035, "Ga": 0.038, "Ta": 0.027, "O": 0.059}, "rms_displacement_by_axis_at_298_K_Å": {"Ba": {"a": 0.083, "b": 0.073, "c": 0.083}, "Ga": {"a": 0.075, "b": 0.066, "c": 0.074}, "Ta": {"a": 0.059, "b": 0.062, "c": 0.059}, "O": {"a": 0.091, "b": 0.084, "c": 0.09}}}, "structure": {"cell": {"a": 5.76, "b": 13.257, "c": 5.75}, "sites": [["Ba", "4i", 0, 0.3527, 0], ["Ba", "4j", 0, 0.144, 0.5], ["Ga", "2a", 0, 0, 0], ["Ta", "2c", 0.5, 0, 0.5], ["O", "4i", 0, 0.1483, 0], ["O", "4j", 0, 0.348, 0.5], ["O", "8o", 0.2559, 0, 0.2557]], "relaxed_in": "r²SCAN", "starting_structure": "a calculated one, made by putting other elements into a structure from the Materials Project or the Crystallography Open Database and relaxing it with the learned potential PET-OMat"}, "ground_state": {"method": "r²SCAN", "program": "dft", "energy_above_hull_meV_per_atom": 0, "magnetic_order": "none"}, "notes_on_the_results": {"notes": ["The optical frequencies at Γ are without the shift of the longitudinal modes, which takes none above the highest.", "The zone's boundary is listed only where a wave doubles the cell. The softest mode there has 51% of its kinetic energy on Ba, 25% on Ta and 15% on O, and moves the atoms mostly along a."]}, "run_times": {"this_property": ["r²SCAN single point, 17 runs (14 atoms, 48 k-points): 13 to 19 s each on 4 vCPUs (AMD EPYC), summing to 4.9 min.", "r²SCAN single point, 48 runs (28 atoms, 24 k-points): 6 to 13 s each on 16 vCPUs (AMD EPYC), summing to 8.7 min.", "r²SCAN DFPT permittivity and Born charges with their ground state (14 atoms, 48 k-points, further k-points of its own for the field's response): 20 s on 16 vCPUs (AMD EPYC).", "phonopy, phonon spectrum and thermal properties from given force constants (14 atoms): 4 s on 4 vCPUs (AMD EPYC).", "phonopy, phonon density of states from given force constants (14 atoms): 3 s on 4 vCPUs (AMD EPYC).", "phonopy, phonon dispersion from given force constants (14 atoms): 1 s on 4 vCPUs (AMD EPYC).", "Together these used 2.7 vCPU-hours."]}}